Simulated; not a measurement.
{"formula": "FrAsP2O8", "space_group": "P-3", "property": "electric field gradients and quadrupole couplings", "method": {"name": "r²SCAN", "program": "dft", "known_error": "In our tests on 74 crystals, 83 quadrupole couplings of various elements lay typically 10% from the measured ones, and within 25% four times in five, though small ones can be far off."}, "notes": ["The gradients are for atoms at rest. Vzz is the tensor's principal value of largest size. A coupling is the size of eQVzz/h, for the isotope's tabulated quadrupole moment Q (Stone, IAEA, INDC(NDS)-0833, 2021). A site's number counts its element's sites in the structure's order.", "We haven't compared a gradient at Fr with measurement, so the known error doesn't cover it.", "The values leave out spin–orbit coupling.", "The remaining notes are on the crystal's structure and ground state.", "Nearly all the compounds of Fr from which the hull is built are copies of like elements' compounds, so a missing competing phase is likelier than usual.", "The gap in r²SCAN is typically 20 to 30% too narrow, by our tests."], "structure": {"cell": {"a": 4.673, "c": 9.487}, "sites": [["Fr", "1a", 0, 0, 0], ["As", "1b", 0, 0, 0.5], ["P", "2d", "1/3", "2/3", 0.3283], ["O", "2d", "1/3", "2/3", 0.1723], ["O", "6g", 0.0457, 0.3341, 0.3871]], "relaxed_in": "r²SCAN", "starting_structure": "a guess, made by putting other elements into another crystal's structure, with its cell estimated from like compounds, by learned potentials and a fit to DFT's volumes"}, "values": {"sites": {"Fr": {"Vzz_1e21_V_per_m2": 2.97, "asymmetry": 0.0}, "As": {"Vzz_1e21_V_per_m2": 0.63, "asymmetry": 0.0, "Vzz_axis": "along c", "isotope": "75As", "quadrupole_coupling_size_MHz": 4.75, "highest_NQR_line_MHz": 2.37}, "P": {"Vzz_1e21_V_per_m2": -5.59, "asymmetry": 0.0}, "O1": {"Vzz_1e21_V_per_m2": 7.64, "asymmetry": 0.0, "isotope": "17O", "quadrupole_coupling_size_MHz": 4.73, "highest_NQR_line_MHz": 1.42}, "O2": {"Vzz_1e21_V_per_m2": 14.8, "asymmetry": 0.44, "isotope": "17O", "quadrupole_coupling_size_MHz": 9.15, "highest_NQR_line_MHz": 2.65}}}, "ground_state": {"method": "r²SCAN", "program": "dft", "energy_above_hull_meV_per_atom": 0, "magnetic_order": "none"}, "notes_on_the_results": {"notes": ["By Löwdin's projections, As's p orbital along the axis of Vzz holds 0.63 electrons, and the two across it 0.64 each on average. These counts move charge from anions to cations, so they compare only between sites with like neighbours, and to about 0.03 electron. In our tests an imbalance of under 0.2 electron followed the gradient poorly."]}, "run_times": {"this_property": ["r²SCAN single point with electric field gradients (12 atoms, 243 k-points): 21 s on 4 vCPUs (Intel Xeon).", "r²SCAN single point (12 atoms, 243 k-points): 24 s on 4 vCPUs (Intel Xeon).", "Together these used 3.0 vCPU-minutes."]}}